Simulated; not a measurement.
{"formula": "Ra3Mn2O8", "space_group": "R-3m", "property": "altermagnetism and spin splitting", "method": {"name": "r²SCAN+U (U = 1.7 eV on Mn)", "program": "dft", "known_error": "Its classing of a given order agreed with a second analysis for all 137 antiferromagnets in our tests, so it is as sure as the calculated order and structure."}, "notes": ["These values belong to the calculated collinear order, which may well not be the real one, and another order would have others.", "The values leave out spin–orbit coupling.", "The remaining notes are on the crystal's structure and ground state.", "Nearly all the compounds of Ra from which the hull is built are copies of like elements' compounds, so a missing competing phase is likelier than usual.", "In our tests on oxides, the gap in r²SCAN with a U missed measured ones by 0.5 eV on average, and was about as often too wide as too narrow.", "r²SCAN+U can choose the wrong magnetic order, or give one to a crystal that really has none."], "structure": {"cell": {"a": 5.837, "c": 22.016}, "sites": [["Ra", "3a", 0, 0, 0], ["Ra", "6c", 0, 0, 0.2078], ["Mn", "6c", 0, 0, 0.4074], ["O", "6c", 0, 0, 0.3313], ["O", "18h", 0.1579, 0.8421, 0.5662]], "relaxed_in": "r²SCAN+U (U = 1.7 eV on Mn)", "starting_structure": "a guess, made by putting other elements into another crystal's structure, with its cell estimated from like compounds, by learned potentials and a fit to DFT's volumes"}, "values": {"is_altermagnet": false, "largest_spin_moment_within_a_sphere_μB": 1.53}, "ground_state": {"method": "r²SCAN+U", "program": "dft", "energy_above_hull_meV_per_atom": 1, "magnetic_order": "antiferromagnetic"}, "notes_on_the_results": {"notes": ["In the calculated order, spins are opposed in all of the Mn–Mn pairs at 4.08 Å and in all at 4.69 Å. The real crystal's pattern can be another.", "It isn't an altermagnet, since an inversion takes one spin's atoms to the other's, which makes the two spins' bands the same at every k-point. None of the orders that were searched is one."]}}